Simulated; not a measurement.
{"material": "amorphous SiO₂/largely crystalline HfO₂ with an oxide layer of 75% Rb and 25% U", "family": "dipole layers between amorphous silica and largely crystalline hafnia", "design": {"dopant": "Rb", "codopant": "U", "share": 25}, "added_cations_1e14_per_cm2": {"Rb": 5.44, "U": 1.81}, "method": "Learned potentials made this structure. NEP89 quenched the two films, and PET-MAD relaxed them, and then, with every mass set to 25 u, melted the middle of the stack at 5000 K, held it at 3200 K for 4.5 ps, cooled it to 1400 K in 9 ps and then to 100 K, and relaxed it. r²SCAN at 500 eV (PAW, Γ point, dipole correction) then relaxed it for up to 12 steps, towards 0.12 eV/Å. Atoms tagged 0 stayed where the potentials put them, and those tagged 2 moved as one body. The undoped stacks' and crystalline oxides' values were calculated beforehand in the DFT code, with the same PAW files. A threshold shift is the vacuum step of a blank, which is the same stack with a layer of HfO₂, less this stack's.", "check_against_measurements": "This method missed its check: for six elements, differences between mean shifts were 0.32 V off, where 0.25 was allowed and predicting no change gives 0.44. That supports a large change's direction, and not its size. The other quantities are unchecked. No measured shift was compared for Rb. No measured shift was compared for U.", "limits": "There is no silicon channel, gate metal or fixed charge, and the layer was put at the interface by hand. The potentials have no explicit long-range electrostatics. PET-MAD's energies favour large dipoles more than r²SCAN's do, so it probably exaggerates differences between layers. The slab's free faces can set its gap. The melt's height is fixed by an assumed volume for each oxide, which the added thickness mostly repeats.", "note": "This is one small glass. Its step scatters from glass to glass by 0.6 to 1.2 V, depending on the layer, so only the mean of many is a prediction. A state's shares are as the DFT code divides it among the atoms, and another division would give other shares.", "zero_of_the_shifts": "The blank only adds HfO₂ to HfO₂, which should shift nothing, yet its vacuum step lies 0.26 ± 0.05 V from that of the stack with no layer, for an unknown cause. So the zero of these shifts is unsure by about that much, and those from the blank were mostly more negative than the measured ones.", "threshold_shift_of_all_cells_V": {"mean": -1.321, "standard_error": 0.109, "cells": 113, "mean_from_the_stack_with_no_layer": -1.048}, "r2SCAN": {"vacuum_step_hafnia_less_silica_eV": 0.166, "slab_gap_eV": 1.46, "highest_filled_state_shares": {"O": 0.94, "Si": 0.04, "Hf": 0.01, "U": 0.0, "Rb": 0.01}, "lowest_empty_state_shares": {"O": 0.1, "Si": 0.0, "Hf": 0.0, "U": 0.9, "Rb": 0.0}, "threshold_shift_V": -1.082, "largest_force_left_eV_per_angstrom": 0.091, "dopants": {"Rb": {"effective_coordination_number": 5.82, "oxygen_bond_angstrom": 2.953, "share_of_its_oxygens_on_Si": 0.48, "share_of_its_oxygens_on_Hf": 0.52}, "U": {"effective_coordination_number": 5.1, "oxygen_bond_angstrom": 2.047, "share_of_its_oxygens_on_Si": 0.08, "share_of_its_oxygens_on_Hf": 0.83}}, "Si_O_Si_bridges": 45, "oxygens_on_one_Si": 6, "O_O_bonds": 0}, "structure_from_the_learned_potentials": {"cell_angstrom": [10.5, 10.5, 30.0], "elements": "O O O O O O O O O O Si O O Si O Si O Si Si Si O O Si O Si Si O O O O O O O O O Si Si Si Si O O O O Si Si Si Si O O O O O O Si O Si Si Si O Si Si O O O Si O O O O O O O O O Hf O O Hf O O O O Hf Hf O Hf Hf O O O O O O O Hf Hf Hf O O O Hf O O O O Hf O O O O O Hf Hf O O O O Hf O O O Hf Hf O O Hf Hf O O O Hf O Hf O O Hf Hf O Hf O Hf O O O O U Rb U O O O O O Rb Rb O Rb Rb Rb O O", "tags": "11111101011001100110110011000111111010000000110010101101010001010100000021221212222211112112111112211221111222121222221121212211222221111121221111111111111111111", "positions_angstrom": [[3.389, 6.916, 13.147], [1.827, 2.859, 14.036], [9.914, 10.284, 11.254], [1.504, 0.451, 9.981], [9.642, 5.14, 11.351], [10.137, 4.1, 13.674], [4.453, 9.65, 7.01], [10.118, 1.398, 13.592], [8.537, 1.467, 6.561], [8.229, 7.231, 10.478], [3.179, 5.671, 12.239], [7.376, 3.233, 5.248], [0.946, 4.693, 7.25], [3.048, 2.769, 12.957], [5.782, 0.387, 10.992], [6.876, 3.673, 9.172], [5.668, 2.308, 6.773], [6.889, 0.271, 12.234], [1.416, 2.032, 10.447], [7.638, 4.477, 6.289], [7.449, 4.722, 10.232], [6.997, 2.115, 9.582], [7.037, 1.801, 6.033], [3.736, 7.984, 9.069], [0.23, 2.742, 14.409], [0.013, 10.303, 9.739], [4.227, 7.091, 6.662], [0.634, 2.072, 6.841], [2.06, 8.692, 7.143], [7.478, 9.31, 11.931], [2.589, 2.32, 11.467], [3.841, 5.869, 10.684], [8.039, 1.419, 11.998], [10.48, 2.291, 11.175], [10.219, 6.765, 13.315], [10.15, 5.696, 7.274], [8.824, 7.248, 14.128], [1.544, 3.213, 7.579], [5.978, 0.838, 9.42], [6.539, 0.26, 5.656], [0.088, 8.867, 8.976], [5.784, 6.479, 8.639], [7.687, 3.846, 7.787], [4.573, 2.698, 7.899], [7.214, 7.764, 11.631], [4.758, 6.924, 9.86], [0.469, 8.68, 7.394], [9.09, 5.178, 6.148], [5.701, 7.633, 11.003], [5.279, 3.87, 8.814], [6.538, 0.432, 13.811], [10.352, 9.984, 6.618], [5.24, 3.082, 15.209], [9.641, 1.21, 12.046], [9.738, 0.863, 8.748], [0.074, 5.327, 12.663], [5.798, 6.813, 7.031], [8.757, 5.74, 10.177], [4.536, 1.378, 8.855], [9.944, 0.983, 7.148], [3.575, 8.362, 7.48], [7.558, 6.955, 13.0], [6.461, 5.6, 6.202], [1.586, 5.229, 12.109], [6.073, 9.755, 6.873], [3.815, 4.207, 12.796], [9.519, 5.755, 8.767], [6.605, 8.215, 6.721], [3.15, 3.108, 7.238], [6.627, 10.364, 8.289], [1.504, 2.949, 9.167], [10.481, 7.232, 6.876], [4.741, 1.328, 22.934], [4.206, 9.998, 15.768], [1.239, 8.049, 24.324], [1.236, 9.303, 22.741], [8.583, 0.379, 19.073], [6.488, 5.465, 23.224], [3.676, 10.002, 18.679], [1.241, 6.578, 22.936], [6.487, 4.09, 24.694], [8.235, 9.305, 22.741], [9.988, 5.466, 23.224], [4.741, 2.798, 24.326], [2.997, 0.086, 21.086], [2.854, 1.465, 18.722], [7.92, 10.182, 15.428], [10.015, 5.212, 21.017], [8.238, 6.581, 22.934], [3.441, 7.42, 17.529], [8.398, 2.736, 18.278], [1.242, 4.052, 22.744], [6.454, 0.099, 21.145], [1.665, 7.899, 19.961], [1.291, 4.009, 20.328], [1.29, 9.686, 20.491], [5.066, 8.7, 17.398], [2.99, 1.65, 24.752], [2.988, 4.091, 24.702], [4.73, 5.113, 19.133], [8.138, 9.642, 20.564], [9.984, 1.652, 24.751], [2.99, 6.902, 24.752], [10.026, 2.746, 20.532], [2.921, 2.767, 20.42], [4.748, 3.723, 20.533], [8.686, 6.419, 15.439], [6.488, 9.342, 24.699], [8.239, 1.333, 22.925], [4.739, 6.58, 22.932], [4.741, 7.741, 20.146], [9.986, 0.215, 23.225], [6.829, 1.382, 18.667], [6.487, 6.899, 24.751], [9.988, 6.901, 24.75], [4.745, 9.304, 22.739], [4.736, 4.053, 22.743], [2.988, 0.216, 23.224], [2.988, 5.246, 21.086], [1.553, 5.336, 18.862], [1.238, 1.328, 22.941], [4.744, 9.697, 20.408], [4.74, 8.049, 24.324], [6.46, 5.166, 21.148], [2.989, 9.342, 24.693], [8.239, 2.799, 24.32], [10.043, 1.598, 17.872], [1.026, 0.252, 18.808], [8.239, 4.057, 22.738], [6.493, 1.648, 24.749], [8.238, 8.05, 24.325], [9.987, 4.093, 24.695], [6.491, 0.213, 23.223], [6.769, 2.745, 20.4], [6.623, 9.012, 16.116], [3.032, 6.574, 19.313], [6.412, 6.541, 19.567], [9.984, 10.187, 21.155], [1.239, 2.801, 24.328], [7.957, 5.266, 19.036], [2.99, 5.463, 23.229], [9.984, 9.343, 24.696], [1.191, 2.743, 18.527], [6.157, 9.825, 18.839], [3.266, 1.841, 16.814], [8.441, 3.936, 20.456], [3.339, 9.431, 12.006], [4.779, 1.308, 15.454], [6.637, 1.192, 16.658], [3.933, 1.527, 13.447], [8.951, 8.862, 14.331], [7.879, 7.807, 20.094], [9.463, 0.164, 16.56], [2.642, 4.572, 16.354], [6.756, 4.133, 12.991], [4.876, 2.02, 19.099], [7.147, 4.634, 16.538], [9.75, 7.077, 17.999], [1.465, 8.89, 15.659], [10.45, 2.628, 15.963], [6.133, 7.072, 17.733]]}, "structure_after_r2SCAN": {"cell_angstrom": [10.5, 10.5, 30.0], "elements": "O O O O O O O O O O Si O O Si O Si O Si Si Si O O Si O Si Si O O O O O O O O O Si Si Si Si O O O O Si Si Si Si O O O O O O Si O Si Si Si O Si Si O O O Si O O O O O O O O O Hf O O Hf O O O O Hf Hf O Hf Hf O O O O O O O Hf Hf Hf O O O Hf O O O O Hf O O O O O Hf Hf O O O O Hf O O O Hf Hf O O Hf Hf O O O Hf O Hf O O Hf Hf O Hf O Hf O O O O U Rb U O O O O O Rb Rb O Rb Rb Rb O O", "tags": "11111101011001100110110011000111111010000000110010101101010001010100000021221212222211112112111112211221111222121222221121212211222221111121221111111111111111111", "positions_angstrom": [[3.518, 6.721, 13.188], [1.899, 2.674, 13.824], [10.027, 10.269, 11.255], [1.558, 0.42, 9.862], [9.686, 5.015, 11.284], [10.272, 4.092, 13.623], [4.453, 9.65, 7.01], [10.039, 1.4, 13.605], [8.537, 1.467, 6.561], [8.274, 7.198, 10.448], [3.26, 5.561, 12.187], [7.376, 3.233, 5.248], [0.946, 4.693, 7.25], [3.188, 2.632, 12.837], [5.8, 0.396, 10.981], [6.876, 3.673, 9.172], [5.668, 2.308, 6.773], [7.003, 0.289, 12.12], [1.539, 1.968, 10.403], [7.638, 4.477, 6.289], [7.444, 4.721, 10.229], [6.995, 2.114, 9.552], [7.037, 1.801, 6.033], [3.736, 7.984, 9.069], [0.342, 2.713, 14.325], [0.05, 10.302, 9.718], [4.227, 7.091, 6.662], [0.634, 2.072, 6.841], [2.06, 8.692, 7.143], [7.561, 9.333, 11.764], [2.806, 2.177, 11.329], [3.896, 5.842, 10.648], [8.138, 1.432, 11.811], [10.67, 2.247, 11.238], [10.334, 6.749, 13.075], [10.15, 5.696, 7.274], [9.037, 7.319, 13.971], [1.544, 3.213, 7.579], [5.978, 0.838, 9.42], [6.539, 0.26, 5.656], [0.088, 8.867, 8.976], [5.784, 6.479, 8.639], [7.687, 3.846, 7.787], [4.573, 2.698, 7.899], [7.276, 7.774, 11.588], [4.778, 6.939, 9.857], [0.469, 8.68, 7.394], [9.09, 5.178, 6.148], [5.742, 7.625, 11.0], [5.279, 3.87, 8.814], [6.75, 0.46, 13.699], [10.352, 9.984, 6.618], [5.446, 3.045, 15.141], [9.723, 1.196, 12.017], [9.738, 0.863, 8.748], [0.169, 5.27, 12.55], [5.798, 6.813, 7.031], [8.779, 5.701, 10.176], [4.536, 1.378, 8.855], [9.944, 0.983, 7.148], [3.575, 8.362, 7.48], [7.655, 7.015, 12.967], [6.461, 5.6, 6.202], [1.675, 5.144, 11.989], [6.073, 9.755, 6.873], [3.903, 4.092, 12.696], [9.519, 5.755, 8.767], [6.605, 8.215, 6.721], [3.15, 3.108, 7.238], [6.627, 10.364, 8.289], [1.504, 2.949, 9.167], [10.481, 7.232, 6.876], [5.138, 1.227, 22.594], [4.573, 9.891, 15.48], [1.636, 7.948, 23.984], [1.633, 9.202, 22.4], [8.942, 0.311, 18.816], [6.884, 5.364, 22.883], [4.069, 9.904, 18.344], [1.638, 6.476, 22.596], [6.884, 3.989, 24.353], [8.632, 9.204, 22.401], [10.385, 5.365, 22.883], [5.137, 2.696, 23.985], [3.389, -0.016, 20.729], [3.214, 1.358, 18.507], [8.322, 10.252, 15.237], [10.405, 5.082, 20.649], [8.635, 6.479, 22.593], [3.824, 7.317, 17.2], [8.73, 2.678, 18.112], [1.639, 3.951, 22.404], [6.838, -0.006, 20.793], [2.048, 7.778, 19.604], [1.694, 3.915, 20.028], [1.682, 9.532, 20.216], [5.48, 8.586, 17.074], [3.387, 1.549, 24.411], [3.385, 3.99, 24.362], [5.13, 5.019, 18.792], [8.53, 9.518, 20.261], [10.381, 1.55, 24.411], [3.387, 6.8, 24.411], [10.394, 2.606, 20.184], [3.328, 2.667, 20.169], [5.136, 3.649, 20.215], [8.982, 6.524, 15.306], [6.885, 9.24, 24.359], [8.636, 1.232, 22.585], [5.136, 6.479, 22.592], [5.151, 7.631, 19.78], [10.383, 0.114, 22.884], [7.163, 1.287, 18.436], [6.884, 6.798, 24.41], [10.385, 6.8, 24.409], [5.142, 9.203, 22.398], [5.133, 3.952, 22.402], [3.385, 0.114, 22.883], [3.397, 5.156, 20.748], [1.981, 5.207, 18.527], [1.634, 1.227, 22.6], [5.133, 9.564, 20.088], [5.137, 7.948, 23.983], [6.856, 5.07, 20.796], [3.386, 9.241, 24.352], [8.635, 2.698, 23.98], [10.401, 1.515, 17.745], [1.408, 0.133, 18.548], [8.636, 3.956, 22.398], [6.89, 1.547, 24.408], [8.635, 7.949, 23.984], [10.384, 3.992, 24.355], [6.888, 0.112, 22.883], [7.092, 2.629, 20.143], [7.04, 9.026, 15.851], [3.447, 6.453, 18.969], [6.814, 6.429, 19.192], [10.378, 10.065, 20.822], [1.635, 2.7, 23.988], [8.377, 5.182, 18.72], [3.386, 5.362, 22.888], [10.38, 9.241, 24.356], [1.586, 2.636, 18.305], [6.522, 9.744, 18.506], [3.456, 1.645, 16.523], [8.806, 3.811, 20.131], [3.501, 9.291, 12.346], [5.094, 1.237, 15.33], [7.071, 1.213, 16.4], [4.138, 1.465, 13.374], [9.225, 8.933, 14.031], [8.261, 7.713, 19.728], [9.891, 0.108, 16.379], [3.072, 4.629, 15.947], [6.794, 4.208, 12.957], [5.224, 1.977, 18.688], [7.696, 4.445, 16.23], [10.228, 6.896, 17.757], [1.889, 9.162, 16.053], [10.637, 2.662, 15.886], [6.535, 6.95, 17.36]]}, "run_times": ["melt and quench of 2 cells with the learned potential PET-MAD, 64 runs (161 atoms): 2,244 to 7,553 s each on 4 vCPUs (AMD EPYC, Intel Xeon).", "r²SCAN relaxation, 122 runs (161 atoms): 326 to 2,683 s each on 16 vCPUs (AMD EPYC, Intel Xeon).", "HSE06 single point, 2 runs (161 atoms): 611 to 837 s each on 16 vCPUs (AMD EPYC)."]}